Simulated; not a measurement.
{"formula": "V5O4(BO3)2", "space_group": "P2_12_12", "property": "band gap and magnetic moments under pressure", "method": {"name": "r²SCAN+U (U = 1 eV on V), from cells of slightly less and more volume with the shape and atoms relaxed, at 0 K", "program": "dft", "known_error": "In our tests of r²SCAN on nine mostly stiff crystals without moments, the gap's dE/d ln V was on average 1.0 eV from the measured one and its dE/dP 7 meV per GPa, though a soft crystal's error per GPa can be many times that, and those tests say nothing of a magnet's slopes."}, "notes": ["The remaining notes are on the crystal's structure and ground state.", "In our tests on oxides, the gap in r²SCAN with a U missed measured ones by 0.5 eV on average, and was about as often too wide as too narrow.", "r²SCAN+U can choose the wrong magnetic order, or give one to a crystal that really has none.", "With a U, an order of the d orbitals can distort a crystal far more than it really does."], "caution": "Some of these results are doubtful; see the notes after them.", "values": {"gap_slope_with_pressure_meV_per_GPa": -2.8, "gap_slope_with_log_volume_eV": 0.42, "least_direct_gap_slope_with_log_volume_eV": 0.35, "log_moment_slope_with_log_volume": 0.22, "hydrostatic_bulk_modulus_GPa": 148}, "structure": {"cell": {"a": 9.298, "b": 12.236, "c": 3.042}, "sites": [["V", "2a", 0, 0, 0.0226], ["V", "4c", 0.0137, 0.2906, 0.0159], ["V", "4c", 0.2455, 0.6109, 0.5047], ["B", "4c", 0.2159, 0.8569, 0.514], ["O", "4c", 0.1092, 0.1482, 0.9817], ["O", "4c", 0.1215, 0.589, 0.0092], ["O", "4c", 0.1317, 0.7633, 0.5172], ["O", "4c", 0.1377, 0.3455, 0.4938], ["O", "4c", 0.1527, 0.9577, 0.5175]], "relaxed_in": "r²SCAN+U (U = 1 eV on V)", "starting_structure": "a calculated one from the Materials Project"}, "ground_state": {"method": "r²SCAN+U", "program": "dft", "energy_above_hull_meV_per_atom": 39, "band_gap_eV": 0.59, "magnetic_order": "antiferromagnetic"}, "notes_on_the_results": {"notes": ["With 2% less and more volume (steps of 0.02 in ln V), and the shape and atoms relaxed, in the same magnetic order, the pressure changes by +3.09 and −2.85 GPa, which is a bulk modulus of 148 GPa. Each 1% of volume changes a by 0.20%, b by 0.41% and c by 0.39%.", "The r²SCAN+U gap changes by −7 meV when squeezed and by +9 meV when stretched, so dE/d ln V is 0.42 eV and dE/dP is −2.8 meV per GPa.", "The least direct gap changes by −7 meV when squeezed and by +7 meV when stretched, so its dE/d ln V is 0.35 eV and its dE/dP is −2.3 meV per GPa.", "The integral of the spin density's size, which is 0.65 μB per atom, changes by −0.45% when squeezed and by +0.44% when stretched, so d ln m/d ln V is 0.22.", "A slope of under 1 eV in the volume is within the method's error, so even its sign is unsure.", "The remaining notes are on the crystal's structure and ground state.", "The crystal's relaxation began in space group Pbam with 34 atoms in the primitive cell, and didn't keep that symmetry.", "Against the structure on which the magnetic orders were first compared, the lowest one's relaxation shifts atoms by up to 0.08 Å."]}, "run_times": {"this_property": ["r²SCAN+U relaxation in a fixed cell, 6 runs (68 atoms, 60 k-points, spin-polarised): from 2.3 min (5 steps) to 5.8 min (7 steps) on 16 vCPUs, summing to 24 min.", "r²SCAN+U single point with band energies, 3 runs (68 atoms, 60 k-points, spin-polarised): from 91 s (bands at 28 k-points) to 3.1 min (bands at 68 k-points) on 16 vCPUs (AMD EPYC), summing to 6.5 min.", "Together these used 8.1 vCPU-hours."]}}